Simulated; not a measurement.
{"formula": "CuZn2(AsO4)2", "space_group": "P-1", "property": "Bader charges", "method": {"name": "r²SCAN, with Bader's analysis of the density", "program": "our DFT code", "known_error": "In our tests on over 100 crystals, our DFT code's and VASP's mean charges of an element differed by 0.01 e in the median, and by about 0.3 e at most, in perchlorates, where our DFT code's match a calculation with all the electrons."}, "notes": ["A Bader charge is not an oxidation state: in a salt it's usually smaller, and in an alloy it also counts how the atoms share the space.", "Our own script averages the atoms' charges, and gives any maximum of the density on a bond between two like atoms of a non-metal or metalloid to those atoms.", "The remaining notes are on the crystal's structure and ground state.", "r²SCAN can choose the wrong magnetic order, or give one to a crystal that really has none."], "caution": "The crystal's structure or ground state is in some doubt; see the notes after the results.", "values": {"mean_charges_e": {"Cu": 1.25, "Zn": 1.42, "As": 2.83, "O": -1.22}, "mean_basin_volumes_Å3": {"Cu": 11.7, "Zn": 9.7, "As": 7.4, "O": 13.7}}, "structure": {"cell": {"a": 5.072, "b": 5.303, "c": 6.691, "alpha": 69.67, "beta": 86.9, "gamma": 67.95}, "sites": [["Cu", "1a", 0, 0, 0], ["Zn", "2i", 0.2708, 0.2364, 0.3131], ["As", "2i", 0.3638, 0.3602, 0.7751], ["O", "2i", 0.1318, 0.6984, 0.6518], ["O", "2i", 0.2327, 0.2074, 0.0068], ["O", "2i", 0.3166, 0.6284, 0.1664], ["O", "2i", 0.4094, 0.1541, 0.6217]], "relaxed_in": "r²SCAN", "starting_structure": "a measured one from the Crystallography Open Database"}, "ground_state": {"method": "r²SCAN", "program": "our DFT code", "energy_above_hull_meV_per_atom": 0, "magnetic_order": "antiferromagnetic"}, "notes_on_the_results": {"notes": ["The remaining notes are on the crystal's structure and ground state.", "Without a U, the gap in r²SCAN of a compound with moments on an open d shell can be several times too narrow."]}, "run_times": {"this_property": ["Our DFT code, r²SCAN single point with Bader charges (26 atoms, 160 k-points, spin-polarised): 41 s on 16 vCPUs (AMD EPYC)."]}}